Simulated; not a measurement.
{"formula": "HgCdSe2", "space_group": "Cm", "property": "electronic permittivity and Born charges", "method": {"name": "HSE06 perturbation theory, with the ions held, on the structure from r²SCAN+rVV10", "program": "dft", "known_error": "In our tests of HSE06 on 19 crystals without moments, the electronic permittivity was typically 2% from the measured one, and at worst 35% too low."}, "notes": ["The structure's stability wasn't tested in HSE06.", "The remaining notes are on the crystal's structure and ground state.", "With spin–orbit coupling a gap in r²SCAN+rVV10 is usually too narrow, so it needn't be nearer the real one than the gap without."], "caution": "Some of these results are doubtful; see the notes after them.", "values": {"electronic_permittivity": null, "refractive_index": null, "principal_refractive_indices": null, "birefringence": null, "reflectance_below_the_gap": null, "electronic_polarisability_Å3_per_formula_unit": null, "electronic_permittivity_tensor": null, "born_charges_e": null}, "structure": {"cell": {"a": 14.368, "b": 4.334, "c": 7.486, "beta": 100.07}, "sites": [["Hg", "2a", 0, 0, 0], ["Hg", "2a", 0.2498, 0, 0.747], ["Cd", "2a", 0.5001, 0, 0.4979], ["Cd", "2a", 0.7504, 0, 0.2469], ["Se", "2a", 0.1885, 0, 0.0624], ["Se", "2a", 0.4379, 0, 0.8098], ["Se", "2a", 0.6865, 0, 0.5573], ["Se", "2a", 0.9371, 0, 0.3139]], "relaxed_in": "r²SCAN+rVV10", "starting_structure": "a calculated one from the Alexandria database"}, "ground_state": {"method": "r²SCAN+rVV10", "program": "dft", "energy_above_hull_meV_per_atom": 17, "magnetic_order": "none"}, "notes_on_the_results": {"notes": ["The numbers that follow are only as calculated, and are too unsure to count as results. The response to a field didn't converge with the k-points of our usual mesh, and no finer one was run.", "Electronic permittivity ε∞, with the ions held: 7.77 along b, and from 7.44 to 7.66 in the plane of a and c, with a mean of 7.62. Well below the gap and above the vibrations, the mean gives a refractive index of 2.761, and the birefringence is 0.060.", "Born charges in e, as means over directions, with their range over an element's sites: Hg +2.90, Cd +2.35, Se −2.71 to −2.54.", "Where the gap without exact exchange is narrow or closed, as it is here, HSE06's electronic permittivity can be far off.", "Spin–orbit coupling closes the gap in r²SCAN+rVV10, so these values, which leave it out, may be far off.", "The remaining notes are on the crystal's structure and ground state.", "In r²SCAN+rVV10, a gap as narrow as this crystal's is often half the real one, or less."]}, "run_times": {"this_property": ["HSE06 single point (8 atoms, 36 k-points): 30 s on 16 vCPUs (AMD EPYC).", "HSE06 DFPT permittivity and Born charges with their ground state (8 atoms, 36 k-points): 14 min on 16 vCPUs (AMD EPYC).", "Together these used 4.0 vCPU-hours."]}}